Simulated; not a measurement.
{"formula": "TiS3", "space_group": "P2_1/m", "property": "the electronic and static permittivities, Born charges and optical vibrations at Γ", "method": {"name": "the dielectric response, starting from the crystal as relaxed in HSEsol", "program": "our DFT code", "as_run": ["Our DFT code calculated the response to a field and the vibrations at Γ by perturbation theory in HSEsol, for the relaxed crystal. The force constants come from a coarser k-mesh than usual, and are corrected by the change that r²SCAN shows between the two."], "in_general": "Perturbation theory gives the electronic permittivity and, except in most magnets, the Born charges. Where it can't take the ground state's functional, another stands in. Harmonic vibrations give the ions' part. Against measurements, r²SCAN's electronic permittivity was typically 5% off (HSE06's 2%), at worst 31% high or 66% low, and the top frequency 3%. Across 120 crystals, r²SCAN's static permittivity was typically 4% off below 20, and 21% above. Our DFT code gives the electrons' response and force constants. A repeat uses VASP. Our own scripts take slopes where runs give only forces or Berry phases, impose symmetry and sum rules, find the modes, and apply Gonze and Lee's formulas."}, "notes": ["Our DFT code calculated the response to a field and the vibrations at Γ by perturbation theory in HSEsol, for the relaxed crystal. The force constants come from a coarser k-mesh than usual, and are corrected by the change that r²SCAN shows between the two."], "caution": "Some of these results are doubtful; see the notes after them.", "values": {"electronic_permittivity": null, "static_permittivity": null, "refractive_index": null, "birefringence": null, "lowest_optical_vibration_at_Γ_in_cm⁻¹": null, "highest_vibration_at_Γ_without_the_longitudinal_shift_in_cm⁻¹": null, "highest_vibration_at_Γ_with_the_longitudinal_shift_in_cm⁻¹": null}, "structure": {"cell": {"a": 4.92, "b": 3.366, "c": 8.913, "beta": 97.38}, "sites": [["Ti", "2e", 0.2152, 0.25, 0.3504], ["S", "2e", 0.0293, 0.25, 0.8161], ["S", "2e", 0.6182, 0.25, 0.8163], ["S", "2e", 0.7386, 0.25, 0.4511]], "relaxed_in": "HSEsol", "starting_structure": "a measured one from the Crystallography Open Database"}, "notes_on_the_results": {"notes": ["This tool's values are printed only as calculated, and are too unsure to count as results. The response to a field didn't converge with the k-points of our usual mesh, and no finer one was run.", "Electronic permittivity ε∞, with the ions held: 10.70 along b, and from 5.59 to 9.08 in the plane of a and c, with a mean of 8.46. Well below the gap and above the vibrations, the mean gives a refractive index of 2.908, and the birefringence is 0.908. Light that passes straight through the layers has indices of 3.014 and 3.271, which differ by 0.258.", "Born charges in e, as means over directions: Ti +3.05 (principal values +1.43, +2.22 and +5.49), S1 −0.71 (principal values −1.54, −0.74 and +0.14), S2 −0.67 (principal values −1.56, −0.67 and +0.21), S3 −1.66 (principal values −2.39, −1.80 and −0.79).", "Static permittivity, with the ions free and the cell held: 17.9 along b, and from 5.88 to 10.6 in the plane of a and c, with a mean of 11.5. For a field straight across the layers it is 5.88. Of the 3.01 that the ions add to the mean, 2.39 comes from the vibration at 300 cm⁻¹ (kinetic energy 66% Ti and 34% S) and 0.28 from that at 351 cm⁻¹ (59% Ti and 41% S). The lowest vibration that adds 0.1 or more is at 224 cm⁻¹ (99% S), and adds 0.23. The polar vibrations' mean frequency, weighted by what each adds and taken over inverse squares, is 297 cm⁻¹.", "Optical vibrations at Γ, without the longitudinal shift, run from 83 to 589 cm⁻¹, and number 21. The lowest one's kinetic energy is 94% S, and the highest one's 97% S. With the field that a long polar wave brings, the highest frequency in any direction is 590 cm⁻¹."], "on_the_method": {"caveats": ["This tool's values are printed only as calculated, and are too unsure to count as results."]}}, "run_times": {"this_calculation": ["Our DFT code, HSEsol DFPT Γ-point phonons with their ground state (8 atoms, 70 k-points): 12 min on 16 vCPUs (Intel Xeon).", "Our DFT code, r²SCAN DFPT Γ-point phonons with their ground state, 2 runs (8 atoms): 66 s (70 k-points) and 4.2 min (288 k-points) on 16 vCPUs (Intel Xeon).", "Our DFT code, HSEsol single point (8 atoms, 60 k-points): 30 s on 16 vCPUs (AMD EPYC).", "Our DFT code, HSEsol DFPT permittivity and Born charges with their ground state (8 atoms, 60 k-points): 8.2 min on 16 vCPUs (AMD EPYC).", "Together these used 7.1 vCPU-hours."]}}